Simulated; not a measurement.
{"formula": "Ni2SeS", "space_group": "Cmm2", "property": "optical response and colour of a metal", "method": {"name": "r²SCAN", "program": "dft", "known_error": "In our tests on 21 metals, its reflectance near 633 nm missed the measured one by 4 percentage points in the median, but by 19 to 28 in copper, TiN and AuAl₂, and in an earlier test by 38 in VN."}, "notes": ["The spectrum is that of independent particles, without local fields or spin–orbit coupling. The free electrons' damping isn't calculated, but taken as 0.1 eV. The transitions between bands are smeared by 0.1 eV, and their lifetimes, which would smooth peaks and dips, are left out.", "A reflectance is a flat surface's at normal incidence, and the colour is that of its mirror reflection in daylight. They and ε are means over polarisations. The film is free-standing and has that mean ε, and the sunlight is AM1.5G. The sphere is far smaller than the wavelength, and a value for a range is a mean over photon energy.", "The lowest plasmon is taken as the first energy at which ε₁ rises through zero with an ε₂ under 2, or under 5 if that zero is sharp. The strongest peak of energy loss can lie far higher."], "values": {"unscreened_plasma_energy_of_free_electrons_eV": 3.55, "least_unscreened_plasma_energy_over_polarisations_eV": 3.42, "polarisation_of_plasmon_and_onset": "none, as they are those of the mean ε", "lowest_plasmon_eV": 3.43, "interband_onset_eV": null, "width_of_clear_window_above_plasmon_eV": 0.0, "reflectance_percent": {"450 nm": 45, "550 nm": 46, "633 nm": 55, "650 nm": 59}, "permittivity_at_633_nm": {"ε1": -4.6, "ε2": 6.7}, "interband_ε2": {"0.5 eV": 52, "0.75 eV": 32, "1 eV": 26, "1.25 eV": 19, "1.5 eV": 14, "2 eV": 6.6, "3 eV": 4.3, "5 eV": 3.5}, "plasmonic_quality_−ε1/ε2_at_633_nm": 0.68, "colour_CIELAB": {"L*": 74, "a*": 5, "b*": 2, "C*": 5}, "sunlight_absorbed_by_an_opaque_piece_percent": 41, "daylight_through_a_10_nm_film_percent": 49, "width_of_hyperbolic_range_eV": 0.0, "absorption_of_a_small_sphere_in_water_um2_per_um3": {"400 to 700 nm": 41, "700 to 1350 nm": 7.6}, "mean_interband_ε2_from_800_to_2500_nm": 26}, "structure": {"cell": {"a": 7.246, "b": 7.423, "c": 5.175}, "sites": [["Ni", "2a", 0, 0, 0], ["Ni", "2a", 0, 0, 0.4963], ["Ni", "4c", 0.25, 0.25, 0.0201], ["Se", "4d", 0.2665, 0, 0.748], ["S", "4e", 0, 0.2383, 0.2512]], "relaxed_in": "r²SCAN", "starting_structure": "a calculated one from the Open Quantum Materials Database"}, "ground_state": {"method": "r²SCAN", "program": "dft", "energy_above_hull_meV_per_atom": 91, "magnetic_order": "none"}, "notes_on_the_results": {"notes": ["The free electrons' plasma energy is 3.55 eV (3.8 along a, 3.4 along b and 3.4 along c). With the transitions between bands, the lowest plasmon lies at 3.43 eV, where the mean ε₁ rises through zero and ε₂, with the free electrons' part, is 1.7. By axis, the lowest plasmons are: 3.38 eV along a, 3.52 eV along b and 3.44 eV along c.", "Up to 8 eV, the mean ε₂ of the transitions between bands has a local peak of 6.7 at 5.9 eV. It is already over 1 at 0.3 eV, the lowest energy that is looked at, so no onset is given. It is over 1 at the plasmon, so no clear window, in which it would stay under 1, opens there.", "At 633 nm, by axis, ε is −6.2 + 6.0i along a, −3.3 + 7.5i along b and −4.2 + 6.6i along c. Depending on the polarisation, it reflects 63% along a, 49% along b and 53% along c, a contrast of 14 points.", "Between 0.5 and 5 eV, a small sphere of it in water absorbs with its most prominent peak at 3.19 eV, where its cross-section for each volume is 87 μm² per μm³ and ε is −2.1 + 2.9i for the polarisation that absorbs most. The sphere's plasmon needs ε₁ near −3.5 and a small ε₂.", "From 3.38 eV to 3.51 eV, ε₁ is negative for one polarisation and positive for another, and that is the widest of several such stretches. But to count as hyperbolic it has to be larger in size than ε₂ in both, and no such range is 0.05 eV wide. Within that stretch it comes nearest at 3.43 eV, where ε is 0.49 + 1.6i along a, −0.48 + 1.8i along b and −0.11 + 1.7i along c."]}, "run_times": {"this_property": ["r²SCAN single point with independent-particle optics (8 atoms, 420 k-points, 62 empty bands): 35 min on 4 vCPUs (AMD EPYC)."]}}